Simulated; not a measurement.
{"film": "W", "face": "W(110)", "precursor": "WF6", "co_reactants": ["CH3CH2I", "H2"], "about": "A calculated cycle of thermal atomic layer deposition (ALD), in growth on one face of the film itself, so it says nothing of nucleation on another material. Its values are calculated, and use a measurement only where they say so. The precursor and the process may never have been tried, and volatility wasn't calculated. * marks an adsorbed species, (g) a gas and (s) a solid. Formulas show which atoms are joined, and no multiple bonds.", "caveat": "In rev-vdW-DF2's tests of this slab with Cl, CO and an adatom, a finer k-mesh than the energies' moved an energy of adsorption by up to 0.04 eV (2.1%), a wider cell (where the site was the same) by 0.010 eV (0.5%), and more held layers by 0.02 eV (0.8%), where the percentages are of those energies' mean size.", "series": ["Thermal ALD on W(110) with CH3CH2I and then H2, in which the metal's precursor changes", "Thermal ALD on W(110) from WF6, in which the co-reactant changes", "Thermal ALD from WF6 and CH3CH2I and then H2, in which the film or its face changes"], "conditions": "WF6 at 10 Pa for 2 s, then CH3CH2I at 100 Pa for 10 s, then H2 at 100 Pa for 10 s, each followed by 5 s in vacuum.", "method": {"slab": "The slab was cut from the crystal at rev-vdW-DF2's lattice (a = 3.172 Å), and is 6.7 Å thick, with its lowest 50% of atoms held.", "dft": "Plane-wave PAW DFT in our DFT code. Each adsorbed fragment and each step was calculated alone on a slab about 11 to 14 Å wide. Learned potentials proposed poses and paths, and rev-vdW-DF2 gave the structures and the adsorbates' harmonic vibrations. r²SCAN+rVV10, optB88-vdW and RPBE are single points on those. optB88-vdW is close kin to rev-vdW-DF2, so their agreement shows little. RPBE has no dispersion, and can leave a molecule unbound on those structures, which acts as a false barrier to its landing, so its kinetics means little for bulky precursors.", "network": "The steps were listed by rule: the loss of each ligand, the scissions of small fragments, chosen transfers of H and of ligands, and the ways to volatile products. A step outside that list may be faster. A metal complex or silane that any of our cycles doses is taken only in the pose in which it lands, even where a step makes it on the face. Some have a form that is lower by 0.2 to about 2 eV, so such a step can be far too slow. A larger ligand breaks down only by the one or two routes that a rough search with the learned potential PET-MAD found easiest, and takes H in one order. That choice matters: for one Ru precursor, adding other cycles' carbon fragments cut the growth 7 to 600 times, and the precursor's own deposition thousands of times.", "rates": "Harmonic transition-state theory, on the adsorbates' own modes less a saddle's lowest, with those under 50 cm⁻¹ raised to that, and ideal gases with their full entropy. There's no tunnelling, and equivalent paths count once. Diffusion and a molecule's landing in its adsorbed state are assumed to have no barrier. An atom joins or leaves a solid, with no barrier, as a bare adatom. On a flat face a lone one usually lies well above the solid, so the last ligand may leave more easily at a real step or island. A metal atom can also do so with one of the face's O, as at a kink, and in a further run with one halogen. Either can give etching, which may or may not be real. Where DFT's layers of a compound film's own elements, or of Al or Zn, gather into islands, atoms also pass straight between those and the solids, which can speed etching as well as growth, though a step's values are a lone adatom's. Other atoms first have to leave theirs.", "simulation": "Our own mean-field rate equations, with 15 sites a nm² and nothing fitted to measurements, ran from the clean face for up to 100 cycles. Residues can go on building up for thousands, so even a growth that isn't marked as still changing may later fall, or stop. By-products never return, one with a metal, Si or B but no C or H leaves no faster than its vapour pressure in that functional allows (where it isn't also a reactant, and the calculated solids and 100 Pa of O2 can make it up; RPBE's is often many powers of ten above the others', and can give false etching), and the face keeps its structure. In a cycle, residues stay on top and block the face, and a solid that their chemical potentials favour is only noted. The precursor was also run by itself, on the steps that all its cycles on this face share, and once more with its metal's carbides, nitrides, oxides and phosphides free to grow and one atomic layer of the film within reach. Any carbon of its own can also become graphite, with no barrier, in a third such run, and in no other. In those three its own O, and its N except on a nitride, are crowded as its other fragments are. No other solid has a surface of its own, so the model can miss the growth of an oxide that ends a real window. The cycles ended sooner only where they repeated exactly, or were very slow to integrate. Any others are marked as still changing if their deposit varied by over 5% plus 0.005 atoms a nm² in the last 30, unless they swing. A swing's mean can depend on the time steps. Bare foreign adatoms that are under 1e-20 a site name no solid, unless the face also holds islands of them, or bare carbon chains. A gas whose solids weren't calculated is assumed to have another halide's vapour pressure: WI3 takes WCl3's and WI4 takes WCl4's. In rev-vdW-DF2 at 300 °C, 37 pairs of one metal's like chlorides, bromides and iodides, of which at least one was under 100 Pa, differed by a mean 0.8 powers of ten (6% of the free energy of vaporisation), and Mo's and Rh's fluorides by up to 4.", "crowding": "A fragment's binding weakens as in DFT's layers of it, or of one with the same two or more atoms other than H, and steeply beyond the densest, which a small cell can make too sharp for a large ligand. Any other, and NH3, is raised by the layer's spreading pressure times its van der Waals footprint, and if it's volatile by at most its binding. Any attraction in DFT's layers is left out, unless single atoms gather into islands. A gas with a calculated vapour pressure counts as volatile above 1e-4 Pa, a sharp switch that can itself start or stop the growth. Only this cycle's own layers lend their curves, so another cycle on this face may crowd the same fragment differently. A molecule that may lie on top of the layer takes almost no room, so one that evaporates slowly can pile up past a layer. A metal complex's saddle is raised as its reactants are, and any other by the mean of its two sides. There are no hydrogen bonds between unlike species, so NH3 and H2O are hindered too much. In 5678 of our rev-vdW-DF2 calculations of a fragment or a saddle in a layer of another, made after this rule was chosen, the mean rise was 0.52 eV, and 0.80 eV by this rule, whose mean error was 0.50 eV (77% of the rises' mean size). 40% of those layers were of O, CO, Cl or F, and 75% on pure metals. A full layer can jam, since a step's products need their whole size in it, which can give a false lack of growth. Growth can be very sensitive to those sizes: making one residue 7% smaller cut one cycle's a hundredfold, and giving fragments that differ only in H their own sizes, in place of one, moved some onsets by over 200 K, in several functionals alike. The model also assumes that H crowds only H, that bare metal atoms crowd only each other, that a co-reactant's own O, N, halogen, Si, B, Al or Zn species crowd only each other (but for O beside a halide or oxide precursor), and that all the rest crowd each other. In DFT's layers those groups do crowd each other. The assumption stands in for a real layer's defects and for reactions on top of it, so the groups' amounts can add up to more than a real face holds. One further run has a single group. Where a layer was calculated in two cells, and its lone fragment binds more strongly in the wider one than in the narrower, that gain is left out, as is any smaller repulsion."}, "checks_against_measurements": ["This model missed our pass mark against published processes (70% of each outcome right, and temperatures within 50 K, better than guessing their median and 75% in order). So did an earlier version, whose cases guided its changes. It ran at its own doses, on flat faces, and is fitted to no case, but wasn't built blind to any. Growth counted, self-limited or not, at any temperature that the paper tried, unless one foreign solid stayed favoured. The figures are rev-vdW-DF2's. Its new cases are too few for a pass. Of 6 processes that grew the metal, it grew it in 3, but all of those are just old cases with one more dose. In 6 that grew an oxide or a nitride, it grew no metal, but nothing else either. For 7 precursors, its temperatures of decomposition were a mean 219 K from the published ones (42% of the absolute temperature; +162 K with its sign), or 120 K (23%; +40 K) if their carbon can become graphite, against 85 K for guessing their median. Many of the published ones are only upper bounds, and one is disputed. On the old cases, which are no test of the changes, it grew the metal in 19 of the 24 that did (RPBE in 4, and rev-vdW-DF2 in 2 if every adsorbate crowds every other), and wrongly in 3 of the 11 that didn't. It was off by 78 K (16%; +58 K) in 18 lowest reported temperatures of growth, against 47 K for guessing, and by 267 K (50%; +255 K) in 8 of decomposition, or 126 K (24%; +37 K) with graphite, against 86 K. Temperatures outside 50 to 650 °C count as those ends, and without graphite 9 of the 15 precursors didn't decompose below 650 °C. Most of the processes that grew the metal burn the ligands of Ru, Rh or Ir, and none confirms the model's growth from a chloride, or of a silicide or an aluminide.", "The model also missed our pass mark on published processes for Co, Cu, Ni, Pt, W and four nitrides, with no silicide or aluminide among them. They were listed beforehand, but the model was then changed after runs on closely related cycles, and a few weren't calculated. In rev-vdW-DF2 it grew the metal in 13 of 15 that did (7 if every adsorbate crowds every other, and 4 in RPBE), though two of those were only a Cu precursor's own decomposition. The count stayed at 13 until more of nitrogen's steps were added, which made it 14, but that came after these results had been seen, so the gain is no test. It grew the metal in just 2 of 12 more that had been set aside as poorer tests. It grew a conducting nitride in 2 of 10 that did, and only from 450 °C. Of 28 that gave an oxide, another nitride or nothing, it wrongly grew the conductor in 11 (4 with that crowding), and nothing in 14. With O₂ or O₃ as the only co-reactant, all 12 processes of Co, Cu, Ni and W really gave oxides, but it gave the metal in 7. It was off by a mean 122 K (23% of the absolute temperature; +89 K with its sign) in 11 lowest reported temperatures of growth, most of all on the nitrides, against 79 K for guessing their median. In 11 temperatures of decomposition, many only bounds and none on Cu or Ni, it was off by 264 K (51%; +264 K), or 135 K (26%; +84 K) with graphite, against 66 K. Those figures count as 650 °C the 2 that didn't grow below that, and the 7 that didn't decompose (1 with graphite).", "Against the tabulated enthalpies of 26 whole reactions of 12 precursors (halides, carbonyls and RuO₄), for each molecule of precursor, the mean absolute error was 1.57 eV (47% of the mean size) in rev-vdW-DF2, 1.59 (47%) in r²SCAN+rVV10, 1.94 (57%) in optB88-vdW and 1.76 (52%) in RPBE. Every one was too far uphill in every method, so the methods' spread doesn't show this error. VASP repeated three of them in all but RPBE, and was a further 0.05 to 0.36 eV uphill (2% to 13% of the error). In rev-vdW-DF2, 93 differences between them of over 0.3 eV (5.1 on average) were 15% off, and 95% had the right sign. So rev-vdW-DF2 missed our pass mark (0.5 eV and 15%). For 3 that burn two precursors' ligands, the mean absolute error was 5.53 eV (8.9% of the mean size) in rev-vdW-DF2, 4.46 (7.1%) in r²SCAN+rVV10, 5.67 (9.1%) in optB88-vdW and 4.88 (7.8%) in RPBE. So rev-vdW-DF2 missed our pass mark (the same).", "Against 15 barriers of small molecules on Ru, Rh, Ir and NiAl, derived from measurements (three are those of functionals that match molecular beams, one of them RPBE), the mean absolute error was 0.41 eV (46% of the mean size) in rev-vdW-DF2, 0.50 (55%) in r²SCAN+rVV10, 0.35 (39%) in optB88-vdW and 0.16 (18%) in RPBE. On average rev-vdW-DF2 put the 7 from the gas 0.56 eV (77%) too low, the 5 splittings on the surface 0.29 eV (31%) too low and the 3 recombinations 0.28 eV (22%) too high. In rev-vdW-DF2, 29 differences between them of over 0.2 eV (0.87 on average) were 58% off, and 86% had the right sign. So rev-vdW-DF2 missed our pass mark (0.2 eV and 25%, with differences under 50% off and 85% right in sign). RPBE met it. Trends between faces are barely tested. No measured case had a halogen, a precursor or a large ligand, or was on Mo or a silicide.", "Against 9 binding energies of H, O and small molecules on Ru, Rh and Ir, derived from measurements, the mean absolute error was 0.33 eV (29% of the mean size) in rev-vdW-DF2, 0.49 (43%) in r²SCAN+rVV10, 0.33 (29%) in optB88-vdW and 0.29 (25%) in RPBE. In rev-vdW-DF2, all of them were too strong. RPBE's error is mostly that of NH₃ and two alkanes, which it binds too weakly or not at all. In rev-vdW-DF2, 7 differences between them of over 0.2 eV (0.61 on average) were 25% off, and 100% had the right sign. So rev-vdW-DF2 missed our pass mark (0.2 eV and 25%, with differences under 50% off and 85% right in sign). Trends between faces are barely tested. No measured case had a halogen, a precursor or a large ligand, or was on Mo or a compound."], "this_network": {"fragments": 41, "steps": {"with a saddle": 42, "with no saddle on their lowest proposed path": 1, "with an estimated top": 7, "dropped, since a fragment of theirs falls apart by itself": 3}, "layers": 8}, "how_steps_are_given": "Each functional's list is the reaction energy and the barrier (electronic, in eV), and log10 of the rate constant per second at 200, 300 and 400 °C. All are for the bare face, and count from reactants that lie apart, so crowding changes them. A rate is the constant times each reactant's coverage, and a landing's is for one site at its dose's pressure. The bonds and the prefactor are rev-vdW-DF2's, and the prefactor goes with the electronic barrier at 300 °C. The lists of fastest steps rank only scissions, chosen transfers and desorption, and not additions or most other reverse steps, which may be faster.", "cycle": {"simulation": "rev-vdW-DF2's at 400 °C", "outcome": "no growth of W, with solid WC favoured", "route": "A closed route for one unit of film, which doesn't run at any useful rate. It's pieced together from the commonest steps in any of that simulation's cycles, with a preference for taking up a co-reactant and for ordinary by-products. On balance this route takes up no CH3CH2I.", "net": {"reaction": "WF6(g) + 3 H2(g) → W(s) + 6 HF(g)", "electronic energy, and free energy at 200, 300 and 400 °C with each gas at 1 bar, in eV": {"rev-vdW-DF2": [2.76, 1.55, 1.22, 0.9], "r²SCAN+rVV10": [2.93, 1.72, 1.39, 1.07], "optB88-vdW": [3.24, 2.03, 1.7, 1.38], "RPBE": [2.48, 1.27, 0.95, 0.62]}, "agreement": "The functionals agree on the sign at 300 °C, where they differ by up to 0.75 eV, or 57% of its mean size.", "by_other_methods": {"about": "Enthalpy at 298 K, partly from measurement. The gases and the solid's free atoms are in each method, in Gaussians, with rev-vdW-DF2's vibrations. The atoms condense by their elements' measured enthalpies of sublimation (CRC Handbook, 2000), and a compound forms from its elements in rev-vdW-DF2. It has no spin–orbit coupling, whose lowering of a heavy atom would put deposition further downhill. No rate or simulation uses it. Against the tabulated enthalpies of 12 reductions of gaseous halides and oxides by H₂, the mean absolute error was 0.46 eV (20% of the mean size) in ωB97M-V, 0.55 (23%) in ωB97M(2) and 0.35 (15%) in CCSD(T). So ωB97M-V missed our pass mark (0.5 eV and 15%). On the 26 reactions by which the slabs' methods were checked, the mean absolute error was 0.72 eV (21% of the mean size) in ωB97M-V, 0.85 (25%) in ωB97M(2) and 0.32 (9.4%) in CCSD(T). On the 3 that burn ligands, the mean absolute error was 1.68 eV (2.7% of the mean size) in ωB97M-V, 1.68 (2.7%) in ωB97M(2) and 0.32 (2.1%) in CCSD(T) (on the 1 that gave a value). No scored case had Rh or Ir.", "enthalpy_at_25_°C_eV": {"CCSD(T)": 1.75, "ωB97M-V": 1.78, "ωB97M(2)": 2.2}}}, "doses": [{"dose": "WF6", "sum": "WF6(g) → W(s) + 6 F*", "steps": [{"step": "WF6(g) → WF6*", "rev-vdW-DF2": [-1.14, 0.0, 3.7, 3.6, 3.6], "r²SCAN+rVV10": [-1.62, 0.0, 3.7, 3.6, 3.6], "optB88-vdW": [-1.32, 0.0, 3.7, 3.6, 3.6], "RPBE": [-0.17, 0.0, 2.7, 2.5, 2.5]}, {"step": "WF6* → WF5* + F*", "rev-vdW-DF2": [-1.99, 0.0, 13.0, 13.1, 13.1], "r²SCAN+rVV10": [-2.14, 0.0, 13.0, 13.1, 13.1], "optB88-vdW": [-1.86, 0.0, 13.0, 13.1, 13.1], "RPBE": [-1.49, 0.0, 12.4, 12.1, 12.0], "bonds_at_the_saddle": "W–F 2.18 Å", "log10_prefactor": 13.1}, {"step": "WF5* → WF4* + F*", "rev-vdW-DF2": [-0.54, 0.29, 9.2, 9.8, 10.1], "r²SCAN+rVV10": [-0.55, 0.28, 9.3, 9.9, 10.2], "optB88-vdW": [-0.55, 0.28, 9.3, 9.9, 10.2], "RPBE": [-0.55, 0.35, 8.5, 9.2, 9.6], "bonds_at_the_saddle": "W–F 2.09 Å", "log10_prefactor": 12.3}, {"step": "WF4* → WF3* + F*", "rev-vdW-DF2": [-0.26, 0.67, 5.8, 7.1, 7.9], "r²SCAN+rVV10": [-0.26, 0.74, 5.1, 6.5, 7.4], "optB88-vdW": [-0.24, 0.67, 5.8, 7.1, 7.9], "RPBE": [-0.27, 0.73, 5.3, 6.6, 7.5], "bonds_at_the_saddle": "W–F 2.48 Å", "log10_prefactor": 13.0}, {"step": "WF3* → WF2* + F*", "rev-vdW-DF2": [-0.03, 0.67, 6.2, 7.4, 8.3], "r²SCAN+rVV10": [-0.02, 0.72, 5.6, 6.9, 7.9], "optB88-vdW": [-0.03, 0.66, 6.3, 7.5, 8.4], "RPBE": [0.12, 0.59, 7.0, 8.1, 8.8], "bonds_at_the_saddle": "W–F 2.92 Å", "log10_prefactor": 13.3}, {"step": "WF2* → WF* + F*", "rev-vdW-DF2": [0.23, 0.71, 5.9, 7.2, 8.1], "r²SCAN+rVV10": [0.23, 0.79, 5.0, 6.5, 7.5], "optB88-vdW": [0.23, 0.71, 5.9, 7.2, 8.2], "RPBE": [0.08, 0.51, 8.1, 9.0, 9.7], "bonds_at_the_saddle": "W–F 2.59 Å", "log10_prefactor": 13.5}, {"step": "WF* → W* + F*", "rev-vdW-DF2": [0.62, 0.96, 2.4, 4.1, 5.4], "r²SCAN+rVV10": [0.65, 1.06, 1.3, 3.2, 4.6], "optB88-vdW": [0.61, 0.93, 2.6, 4.4, 5.6], "RPBE": [0.86, 1.13, 0.5, 2.6, 4.1], "bonds_at_the_saddle": "W–F 3.23 Å", "log10_prefactor": 12.5}, {"step": "W* → W(s)", "reaction_energy_eV": {"rev-vdW-DF2": -1.3, "r²SCAN+rVV10": -1.36, "optB88-vdW": -1.22, "RPBE": -1.2}}]}, {"dose": "H2", "sum": "3 H2(g) + 6 F* → 6 HF(g)", "steps": [{"step": "H2(g) → H2*", "times": "3", "rev-vdW-DF2": [-0.43, 0.0, 5.8, 5.7, 5.7], "r²SCAN+rVV10": [-0.58, 0.0, 5.8, 5.7, 5.7], "optB88-vdW": [-0.37, 0.0, 5.8, 5.7, 5.7], "RPBE": [-0.25, 0.0, 5.8, 5.7, 5.7]}, {"step": "H2* → 2 H*", "times": "3", "rev-vdW-DF2": [-1.03, 0.04, 13.0, 13.1, 13.0], "r²SCAN+rVV10": [-1.21, 0.02, 13.0, 13.1, 13.1], "optB88-vdW": [-1.0, 0.06, 12.9, 12.9, 12.9], "RPBE": [-1.01, 0.05, 13.0, 13.0, 13.0], "bonds_at_the_saddle": "H–H 1.05 Å", "log10_prefactor": 13.4}, {"step": "F* + H* → HF*", "times": "6", "rev-vdW-DF2": [1.61, 1.69, -4.2, -1.1, 1.1], "r²SCAN+rVV10": [1.81, 1.89, -6.3, -2.8, -0.4], "optB88-vdW": [1.64, 1.74, -4.6, -1.5, 0.8], "RPBE": [1.44, 1.58, -3.0, -0.1, 2.0], "bonds_at_the_saddle": "F–H 1.15 Å", "log10_prefactor": 13.8}, {"step": "HF* → HF(g)", "times": "6", "rev-vdW-DF2": [0.31, 0.31, 11.0, 11.5, 11.8], "r²SCAN+rVV10": [0.41, 0.41, 9.9, 10.6, 11.1], "optB88-vdW": [0.31, 0.31, 11.0, 11.5, 11.8], "RPBE": [0.04, 0.04, 13.0, 13.1, 13.1], "log10_prefactor": 14.2}]}]}, "competing_reactions": {"fastest_steps_of_each_reactant_and_ligand": {"WF6*": [{"step": "WF6* → WF5* + F*", "values": "as above"}, {"step": "WF6* + H* → WF5* + HF*", "note": "Its top isn't a converged saddle, but is held where a learned potential's was. In DFT further bonds parted beyond its top.", "rev-vdW-DF2": [-0.37, 4.4, 5.8, 6.9], "r²SCAN+rVV10": [-0.33, 0.83, 3.8, 5.4, 6.5], "optB88-vdW": [-0.22, 4.4, 5.9, 6.9], "RPBE": [-0.05, 0.65, 5.7, 6.9, 7.8], "log10_prefactor": 12.6}, {"step": "WF6* → WF6(g)", "rev-vdW-DF2": [1.14, 1.14, 3.7, 5.6, 7.0], "r²SCAN+rVV10": [1.62, 1.62, -1.5, 1.4, 3.4], "optB88-vdW": [1.32, 1.32, 1.8, 4.1, 5.7], "RPBE": [0.17, 0.17, 13.0, 13.1, 13.1], "log10_prefactor": 15.7}], "CH3CH2I*": [{"step": "CH3CH2I* → CH2CH2I* + H*", "note": "In DFT further bonds parted beyond its top.", "rev-vdW-DF2": [-0.56, 0.09, 12.1, 12.1, 12.1], "r²SCAN+rVV10": [-0.78, 0.05, 12.5, 12.4, 12.4], "optB88-vdW": [-0.41, 0.13, 11.7, 11.7, 11.8], "RPBE": [-0.17, 0.27, 10.1, 10.5, 10.7], "bonds_at_the_saddle": "C–H 1.21 Å", "log10_prefactor": 12.9}, {"step": "CH3CH2I* → C2H2* + 3 H* + I*", "note": "Its top isn't a converged saddle, but is held where a learned potential's was. In DFT further bonds parted beyond its top. No minimum was found for CH3CHI*, whose pieces stand for it.", "rev-vdW-DF2": [-4.6, 0.11, 10.9, 11.0, 11.2], "r²SCAN+rVV10": [-5.37, 0.11, 10.9, 11.0, 11.2], "optB88-vdW": [-4.3, 0.12, 10.7, 10.9, 11.0], "RPBE": [-4.12, 0.18, 10.1, 10.4, 10.6], "log10_prefactor": 12.0}, {"step": "CH3CH2I* → CH3CH2I(g)", "rev-vdW-DF2": [1.35, 1.35, 2.3, 4.6, 6.3], "r²SCAN+rVV10": [1.56, 1.56, 0.1, 2.8, 4.7], "optB88-vdW": [1.32, 1.32, 2.6, 4.9, 6.5], "RPBE": [0.52, 0.52, 11.2, 12.0, 12.5], "log10_prefactor": 16.5}], "H2*": [{"step": "H2* → 2 H*", "values": "as above"}, {"step": "H2* → H2(g)", "rev-vdW-DF2": [0.43, 0.43, 10.3, 11.0, 11.5], "r²SCAN+rVV10": [0.58, 0.58, 8.8, 9.7, 10.4], "optB88-vdW": [0.37, 0.37, 11.0, 11.5, 11.9], "RPBE": [0.25, 0.25, 12.2, 12.6, 12.8], "log10_prefactor": 14.8}, {"step": "H2* + F* → HF* + H*", "rev-vdW-DF2": [0.59, 0.84, 3.8, 5.3, 6.3], "r²SCAN+rVV10": [0.6, 0.93, 2.7, 4.4, 5.6], "optB88-vdW": [0.65, 0.86, 3.5, 5.1, 6.2], "RPBE": [0.43, 4.5, 5.9, 6.8], "bonds_at_the_saddle": "H–H 1.17 Å, H–F 1.08 Å", "log10_prefactor": 12.7}]}, "the_precursor_alone": {"about": "One dose and purge of the precursor on the clean face at 400 °C, in rev-vdW-DF2's simulation.", "gases_given_off_less_taken_up_per_nm2": {"WF6(g)": -2.4, "WF5(g)": 0.21}, "left_on_each_nm2": {"F*": 13}, "doubt": "For its gases to leave at 400 °C, the model's crowding has to weaken their binding: WF5's by at least 1.1 eV. On a real face they may stay, or react in another way.", "one_of_its_routes": "WF6(g) → W(s) + 6 F*", "steps": [{"step": "WF6(g) → WF6*", "values": "as above"}, {"step": "WF6* → WF5* + F*", "values": "as above"}, {"step": "WF5* → WF4* + F*", "values": "as above"}, {"step": "WF4* → WF3* + F*", "values": "as above"}, {"step": "WF3* → WF2* + F*", "values": "as above"}, {"step": "WF2* → WF* + F*", "values": "as above"}, {"step": "WF* → W* + F*", "values": "as above"}, {"step": "W* → W(s)", "values": "as above"}]}, "by_thermodynamics": {"about": "Each reactant's most favourable overall reaction by itself or with the film, whatever its rate, among the calculated solids and this network's gases, by rev-vdW-DF2's free energy at 300 °C.", "WF6": "none", "CH3CH2I": {"reaction": "5/2 W(s) + CH3CH2I(g) → 1/2 WI2(s) + 2 WC(s) + 5/2 H2(g)", "electronic energy, and free energy at 200, 300 and 400 °C with each gas at 1 bar, in eV": {"rev-vdW-DF2": [-0.76, -1.79, -1.91, -2.02], "r²SCAN+rVV10": [-0.57, -1.6, -1.71, -1.83], "optB88-vdW": [-0.78, -1.81, -1.93, -2.04], "RPBE": [0.36, -0.67, -0.79, -0.9]}, "agreement": "The functionals agree on the sign at 300 °C, where they differ by up to 1.14 eV, or 72% of its mean size."}, "H2": "none"}, "decomposition_in_the_gas": {"method": "Single points in Gaussian bases in our DFT code, on PBE0-D3(BJ) structures, for the single steps that a search with the learned potential OrbMol-v2 found likeliest. Saddles have transition-state theory's rates, and bonds that break without one a ceiling, from rejoining at every collision. The rates are for 10 Pa of the vapour in 100 Pa of N2, and are forward ones alone, so less is lost where the products rejoin. Surfaces, chains and routes of several steps aren't counted, and can be far faster. Against 5 measured rates of silanes' and aluminium alkyls' eliminations at high pressure, the rates were off by a mean factor of 18.1 in ωB97M-V, 19.8 in PBE0-D3(BJ) and 86.0 in r²SCAN-D4. As free-energy barriers, in ωB97M-V, 8 differences between them of over 0.2 eV (0.68 on average) were 29% off, and 100% had the right sign. So ωB97M-V missed our pass mark (tenfold, with differences under 50% off and 85% right in sign). No transition metal's rate was checked, nor the slowing at low pressure. These rates aren't in the simulation.", "WF6": {"fastest_at_400_°C": "WF6 → WF5 + F", "log10 of a ceiling on the calculated channels' forward rate per second at 200, 300 and 400 °C": {"ωB97M-V": [-33.5, -24.4, -18.0], "PBE0-D3(BJ)": [-33.9, -24.7, -18.2], "r²SCAN-D4": [-38.8, -28.7, -21.6], "ωB97M(2)": [-34.9, -25.5, -18.9], "CCSD(T)": [-35.2, -25.7, -19.1]}}, "CH3CH2I": {"fastest_at_400_°C": "CH3CH2I → C2H5 + I", "log10 of a ceiling on the calculated channels' forward rate per second at 200, 300 and 400 °C": {"ωB97M-V": [-9.1, -5.1, -2.4], "PBE0-D3(BJ)": [-9.4, -5.3, -2.5], "r²SCAN-D4": [-8.0, -4.2, -1.5], "ωB97M(2)": [-10.2, -6.0, -3.1], "CCSD(T)": [-10.0, -5.8, -3.0]}}, "H2": {"fastest_at_400_°C": "H2 → 2 H", "log10 of a ceiling on the calculated channels' forward rate per second at 200, 300 and 400 °C": {"ωB97M-V": [-39.8, -31.6, -25.8], "PBE0-D3(BJ)": [-38.0, -30.1, -24.5], "r²SCAN-D4": [-39.4, -31.3, -25.6], "ωB97M(2)": [-39.8, -31.6, -25.8], "CCSD(T)": [-40.2, -31.9, -26.1]}}}}, "simulated_growth": {"about": "Simulated every 25 °C. Growth is the metal's atoms a nm² in the last cycle, and counts from 0.15. It's unlimited, as in chemical vapour deposition, if it's over 30 or if a dose of the precursor by itself still deposits over a quarter as much after 200 to 1,900 s of it, on the shared steps, which lack any traps or routes that this cycle's add. That deposit may then still be changing, by tenfold or more. What one reactant deposits otherwise is named at about that share, and etching is a net loss of the metal. Such rates assume an endless supply of gas. Self-limited growth needn't be saturated, since the cycle may clear the residues that stop a reactant by itself. A window is where growth is self-limited, the metal's share of the deposit is within 9 at.% of the film's, the precursor doesn't go on depositing with its residues, and no foreign solid is named. One is named only if it's favoured at the end of every dose (in unlimited growth, of the precursor's), among the elements and the incomplete set of compounds, nearly all binary, that were calculated. The face also has to hold over one atom a nm² of each of its foreign elements, even if only in whole ligands, so a solid may be favoured within a window too. Of several, the one that gains most for each of its atoms is named, though another may be more stable. All four functionals put every checked deposition from a halide, a carbonyl or RuO4 too far uphill, by about half of its enthalpy's mean size, so a lack of growth, or etching, may be false even where they agree.", "rev-vdW-DF2": {"outcomes": {"50 to 650 °C": "no growth of W, with solid WC favoured"}, "°C": [100, 150, 200, 250, 300, 350, 400], "W in a cycle": [0, 0, 0, 0, 0, 0, 0], "W from the precursor alone": [0, 0, 0, 0.028, 0.01, 0, 0], "at_400_°C_where_the_cycles_give_no_growth": {"left_on_each_nm2": {"C2*": 7.0, "I*": 5.3}, "most_limiting_step": "CH2CH* + H* → C2H4*, in the dose and purge of H2. Its barrier on the bare face is 0.96 eV. Made ten times faster both ways, it raises the growth a few cycles later from 0.0015 to 0.0047, the most of 21 tried that pile up no residue. Over the last 20 of 200 more cycles the mean growth is 0.0047 with that haste, and 0.0015 without."}}, "r²SCAN+rVV10": {"outcomes": {"50 to 650 °C": "no growth of W, with solid WC favoured"}, "°C": [100, 150, 200, 250, 300, 350, 400], "W in a cycle": [0, 0, 0, 0, 0, 0, 0.043], "W from the precursor alone": [0, 0, 0, 0, 0.016, 0, 0], "still_changing_in_the_last_cycle": "450 to 475 °C", "at_400_°C_where_the_cycles_give_no_growth": {"left_on_each_nm2": {"C2*": 6.7, "I*": 6.0, "C*": 0.059}, "most_limiting_step": "WF* → W* + F*, in the dose and purge of WF6. Its barrier on the bare face is 1.06 eV. Made ten times faster both ways, it raises the growth a few cycles later from 0.042 to 0.091, the most of 8 tried that pile up no residue. Over the last 20 of 200 more cycles the mean growth is 0.067 with that haste, and 0.027 without. It makes a bare adatom, which real growth may not need."}}, "optB88-vdW": {"outcomes": {"50 to 650 °C": "no growth of W, with solid WC favoured"}, "°C": [100, 150, 200, 250, 300, 350, 400], "W in a cycle": [0, 0, 0, 0, 0, 0.0077, 0.0051], "W from the precursor alone": [0, 0, 0, 0.028, 0, 0, 0], "still_changing_in_the_last_cycle": "400 °C", "earlier_cycles_that_did_grow_where_the_last_doesn't,_if_ten_or_more": {"300 °C": 10, "325 °C": 13, "350 °C": 17, "375 °C": 22, "400 °C": 13}, "at_400_°C_where_the_cycles_give_no_growth": {"left_on_each_nm2": {"C2*": 7.0, "I*": 5.3, "C*": 0.12}, "most_limiting_step": "CH2CH* + H* → C2H4*, in the dose and purge of H2. Its barrier on the bare face is 0.95 eV. Made ten times faster both ways, it raises the growth a few cycles later from 0.0033 to 0.012, the most of 14 tried that pile up no residue. Over the last 20 of 200 more cycles the mean growth is 0.041 with that haste, and 0.0023 without."}}, "RPBE": {"outcomes": {"50 °C": "no growth of W", "75 to 525 °C": "no growth of W, with solid WC favoured", "550 to 650 °C": "etching, with solid WC favoured"}, "°C": [100, 150, 200, 250, 300, 350, 400], "W in a cycle": [0, 0, 0, 0, 0, 0, 0], "W from the precursor alone": [0, 0, 0.0093, 0.0079, -0.041, -0.28, -1.3], "at_400_°C_where_the_cycles_give_no_growth": {"left_on_each_nm2": {"C2*": 6.2, "I*": 3.6, "C*": 0.062}}}, "rev-vdW-DF2, if every adsorbate crowds every other": {"50 to 475 °C": "no growth of W, with solid WC favoured", "500 to 525 °C": "self-limited growth, with solid WC favoured", "550 to 650 °C": "no growth of W, with solid WC favoured"}, "rev-vdW-DF2, if a metal atom can join or leave the film with one halogen, as at a kink": {"50 to 625 °C": "no growth of W, with solid WC favoured", "650 °C": "etching, with solid WC favoured"}}, "one_simulated_cycle": {"about": "Cycle 72 of rev-vdW-DF2's simulation at 400 °C, on each nm². Only the largest amounts are given.", "doses": [{"dose": "WF6", "gases_given_off_less_taken_up": {"WF6(g)": -0.024, "WF5(g)": 0.023}, "left_after_its_purge": {"C2*": 7.0, "I*": 5.3}}, {"dose": "CH3CH2I", "gases_given_off_less_taken_up": {"HF(g)": 0.013, "H2(g)": 0.0075, "CH3CH2I(g)": -0.0055}, "left_after_its_purge": {"C2*": 7.0, "I*": 5.3}}, {"dose": "H2", "gases_given_off_less_taken_up": {"H2(g)": -0.024, "HF(g)": 0.019, "HI(g)": 0.0055, "C2H4(g)": 0.0054}, "left_after_its_purge": {"C2*": 7.0, "I*": 5.3}}]}, "simulated_window_up_to_400_°C": {"rev-vdW-DF2": "none", "r²SCAN+rVV10": "none", "optB88-vdW": "none", "RPBE": "none", "agreement": "No functional has one.", "rev-vdW-DF2, if every adsorbate crowds every other": "none", "rev-vdW-DF2, if a metal atom can join or leave the film with one halogen, as at a kink": "none"}}